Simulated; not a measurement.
{"formula": "LaNi2Al5", "space_group": "Immm", "property": "phonon spectrum", "method": {"name": "harmonic phonons by finite displacements in r²SCAN", "program": "The DFT code for the forces and phonopy 4.13 for the interpolation, with our own scripts for the force constants and sums", "known_error": "In our tests on crystals that r²SCAN makes metals without moments, the entropy at 298 K was typically 2% from the measured one and at worst 13% too low (13 crystals), the highest optical frequency at Γ, without any longitudinal shift, typically 4% and at worst 14% (14), and the zone's boundary wasn't tested."}, "notes": ["The force constants are from frozen waves at 12 distinct wavevectors, on a superlattice that is at least 14 Å across.", "The electrons are smeared by 0.15 eV, which weakens any anomaly that comes from the Fermi surface.", "The sums over the modes are given whether or not the crystal survives to each temperature, and leave out anharmonicity, thermal expansion and the electrons' part.", "The k-points can move a metal's low modes far: in our tests a denser mesh raised one by half in one metal, and made a large imaginary one real in another.", "An instability that the Fermi surface causes between the calculated wavevectors could be missed, as could a weak one to a uniform strain.", "The Debye temperature is that of a Debye spectrum with the same mean frequency, and can lie far from the usual one, which rests on the sound waves.", "The dispersion's lines are in the reciprocal axes of the conventional cell, and run from Γ up to the wave that doubles the primitive cell. A point with * is interpolated, which is least sure for the lowest branches, and can make a real mode imaginary.", "Wavevectors q are in the reciprocal axes of the conventional cell."], "structure": {"cell": {"a": 4.01, "b": 7.014, "c": 9.668}, "sites": [["La", "2a", 0, 0, 0], ["Ni", "4j", 0.5, 0, 0.2648], ["Al", "2d", 0.5, 0, 0.5], ["Al", "8l", 0, 0.1889, 0.3389]], "relaxed_in": "r²SCAN", "starting_structure": "a calculated one from the Materials Project"}, "values": {"has_imaginary_modes": false, "highest_frequency_cm-1": 449, "optical_frequencies_at_gamma_cm-1": [97, 111, 120, 155, 168, 195, 198, 206, 223, 224, 235, 236, 246, 290, 293, 307, 313, 319, 373, 383, 443], "frequencies_at_zone_boundary_cm-1": {"q = (0, 1/2, 1/2)": [74, 85, 97, 99, 113, 140, 163, 175, 184, 186, 197, 214, 226, 241, 244, 252, 260, 298, 301, 308, 318, 377, 381, 445], "q = (0, 0, 1)": [75, 100, 105, 106, 114, 157, 157, 176, 187, 193, 205, 220, 222, 228, 235, 244, 272, 303, 304, 315, 325, 375, 375, 446], "q = (1/2, 1/2, 0)": [85, 97, 116, 145, 151, 161, 168, 179, 186, 187, 200, 215, 217, 227, 247, 258, 270, 293, 296, 321, 327, 387, 387, 446], "q = (1/2, 0, 1/2)": [86, 96, 121, 145, 162, 165, 166, 169, 180, 192, 196, 200, 200, 236, 250, 260, 264, 297, 298, 323, 324, 387, 388, 448]}, "dispersion_cm-1": {"(ζ, 0, 0)": {"ζ = 0": [0, 0, 0, 97, 111, 120, 155, 168, 195, 198, 206, 223, 224, 235, 236, 246, 290, 293, 307, 313, 319, 373, 383, 443], "ζ = 1/4*": [75, 79, 104, 106, 115, 140, 169, 184, 192, 192, 206, 207, 213, 225, 241, 246, 275, 290, 314, 317, 320, 380, 388, 448], "ζ = 1/2": [84, 97, 120, 146, 150, 160, 168, 181, 182, 194, 196, 199, 210, 222, 247, 260, 264, 298, 300, 323, 324, 387, 387, 447], "ζ = 3/4*": [78, 99, 101, 128, 141, 149, 164, 174, 174, 190, 200, 216, 216, 236, 240, 251, 276, 280, 315, 317, 320, 379, 382, 444], "ζ = 1": [75, 100, 105, 106, 114, 157, 157, 176, 187, 193, 205, 220, 222, 228, 235, 244, 272, 303, 304, 315, 325, 375, 375, 446]}, "(0, ζ, 0)": {"ζ = 0": [0, 0, 0, 97, 111, 120, 155, 168, 195, 198, 206, 223, 224, 235, 236, 246, 290, 293, 307, 313, 319, 373, 383, 443], "ζ = 1/4*": [40, 51, 67, 106, 112, 118, 158, 159, 192, 195, 208, 220, 224, 238, 242, 245, 276, 304, 304, 306, 317, 375, 383, 444], "ζ = 1/2": [75, 84, 91, 117, 120, 139, 145, 173, 176, 197, 209, 213, 217, 244, 244, 255, 258, 296, 303, 313, 315, 377, 382, 445], "ζ = 3/4*": [81, 98, 100, 116, 121, 143, 155, 169, 188, 201, 203, 212, 217, 239, 241, 245, 267, 301, 306, 308, 323, 376, 378, 446], "ζ = 1": [75, 100, 105, 106, 114, 157, 157, 176, 187, 193, 205, 220, 222, 228, 235, 244, 272, 303, 304, 315, 325, 375, 375, 446]}, "(0, 0, ζ)": {"ζ = 0": [0, 0, 0, 97, 111, 120, 155, 168, 195, 198, 206, 223, 224, 235, 236, 246, 290, 293, 307, 313, 319, 373, 383, 443], "ζ = 1/4*": [29, 34, 49, 99, 113, 119, 158, 166, 196, 199, 203, 222, 225, 234, 238, 246, 287, 295, 307, 313, 320, 373, 382, 443], "ζ = 1/2": [53, 65, 86, 103, 117, 122, 163, 166, 195, 200, 201, 221, 224, 231, 236, 248, 281, 298, 306, 313, 323, 374, 379, 444], "ζ = 3/4*": [69, 89, 102, 105, 115, 142, 159, 178, 185, 199, 204, 220, 222, 229, 234, 247, 275, 302, 305, 314, 325, 375, 376, 445], "ζ = 1": [75, 100, 105, 106, 114, 157, 157, 176, 187, 193, 205, 220, 222, 228, 235, 244, 272, 303, 304, 315, 325, 375, 375, 446]}}, "density_of_states": {"bin_width_cm-1": 25, "percent_of_modes": [0, 0, 2, 8, 7, 5, 9, 12, 11, 9, 6, 7, 11, 0, 0, 8, 0, 4]}, "mean_frequency_cm-1": 227, "mean_frequency_by_element_cm-1": {"La": 100, "Ni": 195, "Al": 266}, "debye_temperature_of_the_mean_frequency_K": 436, "widest_gap_cm-1": 54, "branch_groups": [{"branches": 21, "range_cm-1": [0, 327], "kinetic_energy_percent": {"Al": 58, "Ni": 27, "La": 14}}, {"branches": 2, "range_cm-1": [373, 389], "kinetic_energy_percent": {"Al": 94}}, {"branches": 1, "range_cm-1": [443, 449], "kinetic_energy_percent": {"Al": 88, "Ni": 12}}], "zero_point_energy_meV_per_atom": 42.3, "vibrational_free_energy_meV_per_atom": {"50 K": 42, "100 K": 40, "200 K": 27, "298 K": 4, "600 K": -107, "1000 K": -313}, "vibrational_entropy_J_per_K_mol_atoms": {"50 K": 1.6, "100 K": 6.9, "200 K": 18.1, "298 K": 26.5, "600 K": 42.9, "1000 K": 55.4}, "isochoric_heat_capacity_J_per_K_mol_atoms": {"50 K": 4.1, "100 K": 11.9, "200 K": 19.7, "298 K": 22.3, "600 K": 24.2, "1000 K": 24.7}, "isochoric_specific_heat_at_298_K_J_per_g_K": 0.456, "mean_on_site_force_constant_N_per_m": {"La": 90, "Ni": 148, "Al": 124}, "rms_displacement_along_one_axis_at_298_K_Å": {"La": 0.081, "Ni": 0.072, "Al": 0.081}, "rms_displacement_along_one_axis_at_0_K_Å": {"La": 0.036, "Ni": 0.041, "Al": 0.052}, "rms_displacement_by_axis_at_298_K_Å": {"La": {"a": 0.071, "b": 0.089, "c": 0.08}, "Ni": {"a": 0.072, "b": 0.07, "c": 0.072}, "Al": {"a": 0.079, "b": 0.076, "c": 0.087}}}, "ground_state": {"method": "r²SCAN", "program": "dft", "energy_above_hull_meV_per_atom": 0, "magnetic_order": "none"}, "notes_on_the_results": {"notes": ["The zone's boundary is listed only where a wave doubles the cell. The softest mode there has 91% of its kinetic energy on La. La moves furthest."]}, "run_times": {"this_property": ["r²SCAN single point, 82 runs: from 16 s (8 atoms, 768 k-points) to 2.5 min (32 atoms, 192 k-points) on 16 vCPUs (AMD EPYC), summing to 1.9 h.", "phonopy, phonon spectrum and thermal properties from given force constants (8 atoms): 2 s on 4 vCPUs (AMD EPYC).", "phonopy, phonon density of states from given force constants (8 atoms): 1 s on 4 vCPUs (AMD EPYC).", "phonopy, phonon dispersion from given force constants (8 atoms): 2 s on 4 vCPUs (AMD EPYC).", "Together these used 30 vCPU-hours."]}}